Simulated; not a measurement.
{"step": "Al(CH3CH(CH2)CH3)Cl* → Al(CH3CH(CH2)CH3)* + Cl*", "abbreviations": {"CH3CH(CH2)CH3": "isobutyl, C4H9"}, "face": "Al₃Ta(110)", "about": "Part of a network of reactions for the thermal atomic layer deposition of Al3Ta on itself. The slab was cut from the crystal at rev-vdW-DF2's lattice (a = 3.846, c = 8.550 Å), and is 8.1 Å thick, with its lowest 57% of atoms held and Al outermost. In rev-vdW-DF2 it had the lowest surface energy of 23 endings of 9 low-index faces that aren't polar, each in its smallest cell, at chemical potentials midway between those of the film's equilibria with its two neighbouring solids. In rev-vdW-DF2's tests of this slab with Cl, CO and an adatom, a finer k-mesh than the energies' moved an energy of adsorption by up to 0.01 eV (0.7%), a wider cell (where the site was the same) by 0.01 eV (0.6%), and more held layers by 0.04 eV (2.3%), where the percentages are of those energies' mean size.", "method": "Plane-wave PAW DFT in our DFT code. rev-vdW-DF2 made the structures and vibrations, from starts that learned potentials proposed, and r²SCAN+rVV10, optB88-vdW and RPBE are single points on those structures. optB88-vdW is close kin to rev-vdW-DF2, so their agreement shows little, and RPBE has no dispersion, so it binds large fragments too weakly. A star marks what is adsorbed. Each fragment is alone in its cell on a clean face, where a film that grows is crowded and rough. Energies are electronic, with no zero-point energy unless they say so. The slab is Al66Ta18, with its lowest 48 atoms held, in a cell of 1.40 nm² by 27.5 Å, with a dipole correction. Its k-mesh is 2×2 shifted for structures and 3×3 for energies, which are extrapolated from a Gaussian smearing of 0.2 eV. Each energy had a search for lower electronic states. rev-vdW-DF2's also tested for a magnet, and the other methods have spin only where it found one. Wavenumbers are with the slab held still, so by the reduced mass the stretch of a bond to one of its atoms is too low, by up to about half where that atom is much the lighter. Reactants and products are each at their lowest found, and apart, from runs that aren't among those timed here. Atoms count as bonded within 1.22 times the sum of their covalent radii plus 0.1 Å, and hollows of different stacking aren't told apart.", "search": "The learned potential PET-MAD began 18 scans and 40 guesses with the bonds half made, and refined the lowest, which it also tried at 24 other places. Another learned potential climbed from 32 copies of the lowest tops. DFT tried 2 of the lowest paths, and a lower one may exist. Moves between sites and conformers are taken to be faster than the step. One calculator jumped between all these structures, which is the likely cause of any warning on its trajectory's energy.", "known_errors": ["Against 15 barriers of small molecules on Ru, Rh, Ir and NiAl, derived from measurements (three are those of functionals that match molecular beams, one of them RPBE), the mean absolute error was 0.41 eV (46% of the mean size) in rev-vdW-DF2, 0.50 (55%) in r²SCAN+rVV10, 0.35 (39%) in optB88-vdW and 0.16 (18%) in RPBE. On average rev-vdW-DF2 put the 7 from the gas 0.56 eV (77%) too low, the 5 splittings on the surface 0.29 eV (31%) too low and the 3 recombinations 0.28 eV (22%) too high. In rev-vdW-DF2, 29 differences between them of over 0.2 eV (0.87 on average) were 58% off, and 86% had the right sign. So rev-vdW-DF2 missed our pass mark (0.2 eV and 25%, with differences under 50% off and 85% right in sign). RPBE met it. Trends between faces are barely tested. No measured case had a halogen, a precursor or a large ligand, or was on Mo or a silicide.", "In all 26 whole reactions that were checked against tabulated enthalpies (of metal halides, carbonyls and RuO₄), all four methods put the way from the gaseous precursor to the film too far uphill, by a mean 1.6 to 1.9 eV a molecule (47% to 57% of the mean size). Their spread doesn't show this error, and how it's shared among the steps is unknown.", "A random 162 steps were searched again on PET-MAD alone, about three times as hard and from another seed. In rev-vdW-DF2 its top was over 0.1 eV lower (about 14% of a typical barrier) in 24, and that much higher in 11. Only 10 of the lower ones were converged saddles that lead to the products, and those were at most 0.5 eV lower.", "As a test of the program alone, VASP made r²SCAN+rVV10 single points on the same structures for 1099 steps of smaller fragments without spin. Its barriers differed from our DFT code's by a mean 0.004 eV (0.6% of their mean size), and by at most 0.03."], "outcome": "In DFT a rough band between a minimum of the reactants and one of the products showed no saddle above both, so the top is the highest minimum on it.", "top_above_the_reactants_eV": {"rev-vdW-DF2": 0.37, "r²SCAN+rVV10": 0.41, "optB88-vdW": 0.38, "RPBE": 0.34, "range": "0.07 eV, 19% of their mean size (0.04 eV without RPBE)"}, "reaction_energy_eV": {"rev-vdW-DF2": 0.44, "r²SCAN+rVV10": 0.5, "optB88-vdW": 0.45, "RPBE": 0.37, "range": "0.13 eV, 30% of their mean size (0.06 eV without RPBE)", "signs": "agree"}, "rates": {"about": "By transition-state theory, at kT/h over the highest in free energy of the top and the two sides, with no tunnelling, diffusion or count of equivalent paths. Where two fragments meet, a constant is per site, and is to be multiplied by both coverages. The adsorbate's atoms vibrate harmonically on a rigid slab, with imaginary modes and those under 50 cm⁻¹ raised to that, which understates the entropy of what is loosely bound.", "°C": [200, 300, 400], "forward": {"rev-vdW-DF2_zero_point_change_to_the_top_eV": 0.0, "rev-vdW-DF2_prefactor_over_the_top_at_300_°C_per_s": "3.2e+13", "log10_rate_constant_per_s": {"rev-vdW-DF2": [8.3, 9.2, 9.9], "r²SCAN+rVV10": [7.7, 8.7, 9.5], "optB88-vdW": [8.2, 9.2, 9.8], "RPBE": [9.1, 9.9, 10.4], "range": [1.4, 1.2, 0.9], "range_without_RPBE": [0.6, 0.5, 0.4]}}, "backward": "In every method its free energy only falls, so it's at the theory's ceiling of kT/h, about 1e13 per s."}, "in_rev-vdW-DF2": {"apart": {"Al(CH3CH(CH2)CH3)Cl*": "Al to 4 Al and 1 Ta; Cl to 1 Al", "Al(CH3CH(CH2)CH3)*": "Al to 3 Al and 1 Ta", "Cl*": "Cl to 2 Al"}, "along_the_path": {"before": {"eV_against_the_top_on_the_structures_mesh": -0.32, "parting_Al1–Cl15_Å": 2.38, "bonded": "Al to 4 Al and 1 Ta; Cl to 1 Al"}, "top": {"eV_against_the_top_on_the_structures_mesh": 0.0, "parting_Al1–Cl15_Å": 3.46, "bonded": "Al to 4 Al and 1 Ta; Cl to 2 Al"}, "after": {"eV_against_the_top_on_the_structures_mesh": 0.0, "parting_Al1–Cl15_Å": 3.46, "bonded": "Al to 4 Al and 1 Ta; Cl to 2 Al"}}, "at_the_top": {"bonds_to_the_slab_Å": {"Al1–Ta(s)": [2.61], "Al1–Al(s)": [2.83, 2.86, 3.0, 3.02], "Cl15–Al(s)": [2.4, 2.52]}, "own_bonds_Å": {"Al1–C2": 1.98, "C2–C5": 1.54, "C5–C7": 1.53, "C5–C11": 1.53}, "bader_charge_e": -0.63, "bader_charges_e": {"Al1": 0.93, "C2": -0.69, "C5": 0.09, "C7": 0.01, "C11": 0.02, "Cl15": -0.87}, "work_function_eV": {"clean": 4.01, "with_it": 3.95}, "d_band_centre_of_the_bonded_atoms_when_clean_eV": 0.47, "largest_move_of_a_slab_atom_Å": 0.1, "wavenumbers_cm-1": "34 43 49 59 66 83 93 131 157 209 225 246 274 343 365 484 586 640 787 895 941 945 998 1003 1148 1159 1179 1284 1312 1347 1363 1384 1419 1433 1436 1449 2866 2876 2891 2904 2946 2965 2970 2998 3008", "structure_Å": "Al1 0.00 0.00 1.34; C2 -0.32 0.03 3.30; H3 -1.41 0.15 3.43; H4 0.13 0.97 3.65; C5 0.19 -1.16 4.13; H6 -0.03 -0.93 5.20; C7 -0.55 -2.46 3.80; H8 -1.64 -2.34 3.89; H9 -0.33 -2.77 2.76; H10 -0.23 -3.28 4.46; C11 1.70 -1.33 4.00; H12 2.24 -0.41 4.26; H13 2.07 -2.15 4.64; H14 1.97 -1.59 2.95; Cl15 2.82 1.86 2.10; Ta(s) 0.22 0.04 -1.26; Al(s) -1.18 2.25 0.02; Al(s) 1.60 -2.15 0.00; Al(s) 1.59 2.24 0.08; Al(s) -1.18 -2.19 -0.02; Al(s) 4.30 2.18 0.08"}}, "notes": ["In rev-vdW-DF2, r²SCAN+rVV10, optB88-vdW, RPBE the top lies below the reactants or the products, so the barrier is only the rise to the higher of those."], "run_times": ["a search for a fragment's poses with the learned potential PET-MAD (99 atoms): 615 s on 16 vCPUs (Intel Xeon).", "a search for a step's saddles with the learned potential PET-MAD (99 atoms): 1,057 s on 16 vCPUs (AMD EPYC).", "rev-vdW-DF2 search for a saddle and its ends in our DFT code, with the learned potential PET-MAD choosing the steps, 2 runs (99 atoms): 350 to 2,802 s each on 16 vCPUs (Intel Xeon).", "rev-vdW-DF2 relaxation of a slab in our DFT code (84 atoms): 35 s on 16 vCPUs (AMD EPYC).", "rev-vdW-DF2 single point on a slab in our DFT code, with a search for lower electronic states, 3 runs (84 to 99 atoms): 17 to 515 s each on 16 vCPUs (AMD EPYC, Intel Xeon).", "r²SCAN+rVV10 single point on a slab in our DFT code, with a search for lower electronic states, 2 runs (84 to 99 atoms): 101 to 459 s each on 16 vCPUs (AMD EPYC, Intel Xeon).", "optB88-vdW single point on a slab in our DFT code, with a search for lower electronic states, 2 runs (84 to 99 atoms): 38 to 180 s each on 16 vCPUs (AMD EPYC, Intel Xeon).", "RPBE single point on a slab in our DFT code, with a search for lower electronic states, 2 runs (84 to 99 atoms): 43 to 55 s each on 16 vCPUs (AMD EPYC, Intel Xeon).", "searches for saddles and their ends with a learned potential, and not DFT (99 atoms): 24 s on one shared H100.", "rev-vdW-DF2 force constants of an adsorbate by finite differences in our DFT code, 3 runs (99 atoms): 508 to 1,499 s each on 16 vCPUs (AMD EPYC, Intel Xeon)."]}